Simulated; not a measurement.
{"formula": "CoFeCrO4", "space_group": "P4_1", "property": "relaxed structure and formation energy", "method": {"name": "r²SCAN+U (U = 2.3 eV on Co, 2.5 eV on Fe and 1 eV on Cr)", "program": "dft", "known_error": "On oxides and halides with a U in our tests, it missed measured formation enthalpies by 0.03 eV per atom and volumes by 1% on average. Its competing phases and elements may have used any of our builds. Put on one zero, their energies agreed within 0.13 meV per atom in nine of ten, but about one magnetic run in fifty ended in another state."}, "notes": ["A learned potential took the relaxation's first steps, and DFT finished it. No distortion of lower symmetry was looked for, except any that an order of spins or orbitals brings, so the crystal may be unstable against one.", "The hull is built from a list of measured and predicted phases of these elements, in the same method. Most of those were relaxed by a learned potential and then loosely by DFT, which in a few left the potential's cell as it was.", "The energies of the metals with a U, and of O₂, F₂ and Cl₂, each have a shift that is fitted to measured formation enthalpies.", "A label such as O1 counts that element's sites, in the structure's order.", "The formation energy is relative to Co's fitted energy, Fe's fitted energy, Cr's fitted energy and O₂'s fitted energy.", "In our tests on oxides, the gap in r²SCAN with a U missed measured ones by 0.5 eV on average, and was about as often too wide as too narrow.", "r²SCAN+U can choose the wrong magnetic order, or give one to a crystal that really has none.", "With a U, an order of the d orbitals can distort a crystal far more than it really does."], "caution": "Some of these results are doubtful; see the notes after them.", "structure": {"cell": {"a": 5.919, "c": 8.321}, "sites": [["Co", "4a", 0.0001, 0.245, 0], ["Fe", "4a", 0.2533, 0.2545, 0.376], ["Cr", "4a", 0.2476, 0.5004, 0.7514], ["O", "4a", 0.0122, 0.2643, 0.7514], ["O", "4a", 0.0149, 0.7401, 0.7514], ["O", "4a", 0.2598, 0.5152, 0.5128], ["O", "4a", 0.2623, 0.4871, 0.9889]], "relaxed_in": "r²SCAN+U (U = 2.3 eV on Co, 2.5 eV on Fe and 1 eV on Cr)", "before_relaxation": {"source": "a calculated one from the Open Quantum Materials Database", "space_group": "P4_122", "cell": {"a": 5.933, "c": 8.338}, "sites": [["Co", "4a", 0, 0.2454, 0], ["Fe", "4c", 0.2523, 0.2523, 0.375], ["Cr", "4b", 0.5, 0.2482, 0], ["O", "8d", 0.0112, 0.2594, 0.7514], ["O", "8d", 0.2585, 0.4874, 0.9904]]}}, "values": {"formation_energy_eV_per_atom": -1.854, "energy_above_hull_meV_per_atom": 11, "band_gap_eV": 2.09, "gap_is_direct": false, "least_direct_gap_eV": 2.11, "density_g_per_cm3": 5.26, "volume_Å3_per_atom": 10.41, "magnetic_order": "ferrimagnetic", "kind_of_order_is_decided_in_this_method": true, "net_moment_μB_per_formula_unit": 1.0, "dimensions_of_bonding": 3, "is_polar": false, "nearest_neighbours_Å": {"Fe–O": 1.89, "Cr–O": 1.97, "Co–O": 2.05}, "neighbours": {"Co": "6 O at 2.05 to 2.11 Å [CoO₆ octahedron, angles 84 to 97°]", "Fe": "4 O at 1.89 to 1.92 Å [FeO₄ tetrahedron]", "Cr": "6 O at 1.97 to 2.00 Å [CrO₆ octahedron, angles 84 to 93°]", "O1 and O2": "1 Fe at 1.89 to 1.90 Å, 1 Cr at 1.97 to 1.98 Å and 2 Co at 2.05 to 2.10 Å", "O3 and O4": "1 Fe at 1.91 to 1.92 Å, 2 Cr at 1.98 to 2.00 Å and 1 Co at 2.10 to 2.11 Å"}, "shortest_distances_of_other_pairs_Å": {"Co–Co": 2.92, "Co–Cr": 2.95, "Cr–Cr": 2.96, "Fe–Cr": 3.44, "Co–Fe": 3.46, "Fe–Fe": 3.58}, "lowest_mixture_of_other_formulas": [{"formula": "CoCr2O4", "space_group": "Fd-3m", "share_of_atoms": 0.5, "formation_energy_eV_per_atom": -2.13, "structure_is_from": "the Materials Project"}, {"formula": "CoFe2O4", "space_group": "Imma", "share_of_atoms": 0.5, "formation_energy_eV_per_atom": -1.6, "structure_is_from": "the Materials Project"}], "energy_above_that_mixture_meV_per_atom": 11}, "measured": ["Measured on FeCoCrO4 (spinel, Fd-3m): saturation moment per atom 0.143 μB.", "Measured on CoFeCrO4 (spinel, Fd-3m): saturation moment per atom 0.143 μB (4 K)."], "notes_on_the_results": {"notes": ["The crystal's structure is within 0.1 Å of space group P4_122.", "The crystal's relaxation began in space group P4_122 with 28 atoms in the primitive cell, and didn't keep that symmetry.", "Through its 6 O, Co shares edges with 2 Co and 4 Cr, and corners with 6 Fe. Through its 4 O, Fe shares corners with 6 Co and 6 Cr. Through its 6 O, Cr shares edges with 4 Co and 2 Cr, and corners with 6 Fe.", "Another structure of this formula, one from the Materials Project in space group Imma, lies 4 meV per atom above the crystal, which counts as a tie, and has nearly the same volume.", "Occupations of the d shells' natural orbitals, out of 1 for each spin, with U = 2.3 eV on Co and 1 eV on Cr and 2.5 eV on Fe: Co, majority 1.00 × 2, 0.99, 0.98 × 2 and minority 0.99 × 2, 0.14, 0.13, 0.05; Fe, majority 1.00 × 2, 0.99 × 3 and minority 0.23, 0.22, 0.21, 0.13, 0.11; Cr, majority 0.97 × 3, 0.30 × 2 and minority 0.25 × 2, 0.10 × 2, 0.09.", "The electrons with a U may settle in several states, and this is the lowest that a search found in this cell. The orbitals with a U have less symmetry than the starting structure, and the atoms were free to follow.", "The band gap is indirect, from Z to X. Both edges of the gap belong to the majority spin. The least direct gap within one spin lies at Z."]}, "run_times": {"relaxation_and_ground_state": ["The learned potential PET-OMat, first guess at the structure, which DFT may not use (28 atoms): 10 s on 4 vCPUs (AMD EPYC).", "r²SCAN+U single point, 14 runs (28 atoms): from 40 s (36 k-points, light settings) to 1.9 min (36 k-points, spin-polarised) on 4 vCPUs (Intel Xeon), summing to 16 min.", "r²SCAN+U single point, 53 runs (spin-polarised, light settings): from 14 s to 51 s (both of those: 28 atoms, 36 k-points) on 16 vCPUs, summing to 27 min.", "r²SCAN+U search for the lowest filling of the orbitals, 3 runs (28 atoms, 8 k-points, spin-polarised, light settings): 82 s to 16 min each on 4 vCPUs (Intel Xeon), summing to 30 min.", "r²SCAN+U relaxation, 6 runs (28 atoms, spin-polarised): from 19 s (36 k-points, 2 steps) to 64 s (150 k-points, 2 steps) on 16 vCPUs (Intel Xeon), summing to 4.4 min.", "r²SCAN+U single point with band energies, 2 runs (28 atoms, 150 k-points, spin-polarised): 23 s (bands at 21 k-points) and 82 s (bands at 55 k-points) on 16 vCPUs.", "Together these used 12 vCPU-hours."]}}